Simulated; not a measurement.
{"formula": "CaZr2TeO8", "space_group": "Cmmm", "property": "point defect", "of": {"defect": "Ca on Zr's site"}, "method": {"name": "HSE06 supercell at one k-point, with the atoms held where r²SCAN left them after a search in PBEsol, and corrected for its size", "program": "VASP 6.6.1, with our DFT code for the band gap and the permittivities, and pydefect 0.10.1 for the correction"}, "notes": ["Charges from +2 to −2 were calculated, in a supercell of 48 atoms whose images lie 9.5 Å apart. There, at one mean-value k-point, away from Γ, VASP relaxed 16 defect structures with PBEsol, and then, with r²SCAN, the best at each charge that the defect held. A relaxation stops, often at its first step in the second functional, once it is predicted to gain under 4 meV more in the first or 8 meV in the second, and that gain is counted. One that runs out of steps may have up to 50 meV left. The size correction (after Kumagai and Oba) uses a static permittivity of 15.9 to 19.2 by axis.", "VASP then ran HSE06 on four of the defect's structures and on the perfect cell, with the atoms held. Those are the states that were stable in r²SCAN or might become so, and the hybrid hasn't tested any other charge. The valence-band top is the perfect cell's highest level, moved by r²SCAN's step from its k-point to the true top, and the gap of 3.9 eV is HSE06's by our DFT code. These values leave out spin–orbit coupling, which hardly changes the ground state's gap.", "The remaining notes are on the crystal's structure and ground state.", "The gap in r²SCAN is typically 20 to 30% too narrow, by our tests."], "structure": {"cell": {"a": 6.759, "b": 6.889, "c": 6.605}, "sites": [["Ca", "2a", 0, 0, 0], ["Zr", "4l", 0, 0.5, 0.2442], ["Te", "2d", 0, 0, 0.5], ["O", "4i", 0, 0.3204, 0], ["O", "4j", 0, 0.285, 0.5], ["O", "8o", 0.195, 0, 0.2894]], "relaxed_in": "r²SCAN", "starting_structure": "a calculated one from the Alexandria database"}, "values": {"stable_charges": null, "transition_levels": null}, "ground_state": {"method": "r²SCAN", "program": "our DFT code", "energy_above_hull_meV_per_atom": 63, "magnetic_order": "none"}, "notes_on_the_results": {"notes": ["Its levels in HSE06 aren't settled, since at a charge of +1 a carrier has a wide orbital, which in so small a cell gains up to 0.2 eV too much by exchange with itself.", "Counting from the valence-band top, the study from r²SCAN's energies, in the same gap, has (0/−1) at 1.16 eV; (−1/−2) at 1.26 eV.", "These further numbers aren't settled. By HSE06's own states, at +1, 0, −1 and −2, (+1/0) lies 0.13 eV above the valence-band top, and (0/−2) lies 1.35 eV above the valence-band top. The energy of so spread a hole depends on the cell. At its one k-point, the perfect crystal's highest filled level lies 0.16 eV below the valence-band top, and the hole gains up to 0.21 eV by exchange with itself."], "on_the_method": {"known_error": "This sort of defect wasn't checked systematically, but donors' levels deeper than 0.1 eV were 0.3 eV from measured ones on average, and anion vacancies' 0.5 eV."}}, "run_times": {"this_property": ["Our DFT code, r²SCAN single point (12 atoms, 72 k-points): 8 s on 4 vCPUs (Intel Xeon).", "Our DFT code, HSE06 single point (12 atoms, 64 k-points): 36 s on 16 vCPUs (Intel Xeon).", "Our DFT code, r²SCAN single point with band energies (12 atoms, 108 k-points, bands at 4 k-points): 10 s on 4 vCPUs (Intel Xeon).", "Our DFT code, r²SCAN DFPT Γ-point phonons, permittivity and Born charges with their ground state (12 atoms, 72 k-points, further k-points of its own for the field's response): 27 s on 16 vCPUs (AMD EPYC).", "pydefect, finite-size charge corrections, 19 runs: 2 to 3 s each on 4 vCPUs, summing to 44 s.", "Its runs, timed or not, include those on the perfect crystal, and the semilocal search for the defect's structures."]}}